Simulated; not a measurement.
{"formula": "Cs2VAs2", "space_group": "Ibam", "property": "relaxed structure and formation energy", "method": {"name": "r²SCAN+rVV10", "program": "dft"}, "notes": ["A learned potential took the relaxation's first steps, and DFT finished it. No distortion of lower symmetry was looked for, except any that an order of spins or orbitals brings, so the crystal may be unstable against one.", "The hull is built from a list of measured and predicted phases of these elements, in the same method. Most of those were relaxed by a learned potential and then loosely by DFT, which in a few left the potential's cell as it was.", "In our tests the cohesive energies of 22 transition metals missed by 0.4 eV per atom on average, and a compound carries its elements' errors in proportion.", "The formation energy is relative to bcc Cs, bcc V and grey As.", "Our list of phases has no other structure of this formula, so none was compared.", "Its gap is called direct or indirect in the zone of the magnetic cell, which is twice as large as the crystal's primitive cell and folds its bands.", "r²SCAN+rVV10 can choose the wrong magnetic order, or give one to a crystal that really has none."], "caution": "Some of these results are doubtful; see the notes after them.", "values": {"formation_energy_eV_per_atom": -0.673, "energy_above_hull_meV_per_atom": 0, "cohesive_energy_eV_per_atom": 3.2, "band_gap_eV": 0.16, "gap_is_direct": true, "least_direct_gap_eV": 0.16, "density_g_per_cm3": 4.4, "volume_Å3_per_atom": 35.25, "magnetic_order": "antiferromagnetic", "kind_of_order_is_decided_in_this_method": false, "net_moment_μB_per_formula_unit": 0.0, "dimensions_of_bonding": 3, "is_polar": false, "nearest_neighbours_Å": {"V–As": 2.42, "Cs–As": 3.59}, "neighbours": {"Cs": "6 As at 3.59 to 4.10 Å, 2 V at 3.84 Å and 2 Cs at 3.93 Å", "V": "4 As at 2.42 Å and 2 V at 3.16 Å [VAs₄ tetrahedron, angles 98 to 115°]", "As": "2 V at 2.42 Å (82° apart) and 6 Cs at 3.59 to 4.10 Å"}, "lowest_mixture_of_other_formulas": [{"formula": "Cs5V2As4", "space_group": "C2/m", "share_of_atoms": 0.733, "formation_energy_eV_per_atom": -0.647, "structure_is_from": "our own calculations"}, {"formula": "CsAs", "space_group": "P2_12_12_1", "share_of_atoms": 0.133, "formation_energy_eV_per_atom": -0.621, "structure_is_by_analogy": true}, {"formula": "VAs", "space_group": "P6_3/mmc", "share_of_atoms": 0.133, "formation_energy_eV_per_atom": -0.67, "structure_is_from": "the Materials Project"}], "energy_above_that_mixture_meV_per_atom": -27}, "structure": {"cell": {"a": 7.743, "b": 14.404, "c": 6.321}, "sites": [["Cs", "8j", 0.1505, 0.3455, 0], ["V", "4a", 0, 0, 0.25], ["As", "8j", 0.1668, 0.0899, 0]], "relaxed_in": "r²SCAN+rVV10", "before_relaxation": {"source": "a calculated one from the Open Quantum Materials Database", "space_group": "Ibam", "cell": {"a": 7.956, "b": 14.629, "c": 6.383}, "sites": [["Cs", "8j", 0.1579, 0.3487, 0], ["V", "4a", 0, 0, 0.25], ["As", "8j", 0.1611, 0.0898, 0]]}}, "notes_on_the_results": {"notes": ["Through its 4 As, V shares edges with 2 V. That count leaves out Cs.", "The CsAs in the mixture lies 23 meV per atom below a measured form, which is in space group P-62m (COD 7222736).", "The relaxed crystal is itself among the listed phases, one from OQMD.", "The magnetic order is undecided, since the lowest states are too close to rank with confidence.", "Calculated moments can open a gap as narrow as this crystal's in one that is really a metal, as r²SCAN's do in TaSe₂, though a real gap may also be wider."], "on_the_method": {"known_error": "On compounds with a large volume per atom in our tests, it missed measured formation enthalpies by 0.06 eV per atom and volumes by 1.7% on average. Its competing phases and elements may have used any of our builds. Put on one zero, their energies agreed within 0.13 meV per atom in nine of ten, but about one magnetic run in fifty ended in another state."}}, "run_times": {"relaxation_and_ground_state": ["The learned potential PET-OMat, first guess at the structure, which DFT may not use (10 atoms): 8 s on 4 vCPUs (Intel Xeon).", "r²SCAN+rVV10 single point, 7 runs: from 15 s (10 atoms, 32 k-points, spin-polarised) to 2.1 min (20 atoms, 64 k-points, spin-polarised, light settings) on 4 vCPUs, summing to 6.3 min.", "r²SCAN+rVV10 single point, 2 runs (spin-polarised, light settings): 7 s (10 atoms, 128 k-points) and 32 s (20 atoms, 64 k-points) on 16 vCPUs (Intel Xeon).", "r²SCAN+rVV10 single point (20 atoms, 64 k-points, spin-polarised, light settings): 4 s on one H100 GPU.", "r²SCAN+rVV10 relaxation, 3 runs (10 atoms, spin-polarised): from 11 s (120 k-points, 4 steps) to 25 s (48 k-points, 7 steps) on 16 vCPUs, summing to 51 s.", "r²SCAN+rVV10 relaxation (20 atoms, 128 k-points, spin-polarised, 2 steps): 4 s on one H100 GPU.", "r²SCAN+rVV10 single point (10 atoms, 96 k-points, spin-polarised, light settings): 55 s on 16 vCPUs (AMD EPYC).", "r²SCAN+rVV10 single point with band energies, 2 runs (20 atoms, 128 k-points, spin-polarised): 4 s (bands at 17 k-points) and 5 s (bands at 78 k-points) on one H100 GPU.", "Together these used 64 vCPU-minutes and 17 s of an H100."]}}